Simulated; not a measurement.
{"formula": "CaZn(CO3)2", "space_group": "R-3", "property": "Bader charges", "method": {"name": "r²SCAN, with Bader's analysis of the density", "program": "our DFT code", "known_error": "In our tests on over 100 crystals, our DFT code's and VASP's mean charges of an element differed by 0.01 e in the median, and by about 0.3 e at most, in perchlorates, where our DFT code's match a calculation with all the electrons."}, "notes": ["A Bader charge is not an oxidation state: in a salt it's usually smaller, and in an alloy it also counts how the atoms share the space.", "Our own script averages the atoms' charges, and gives any maximum of the density on a bond between two like atoms of a non-metal or metalloid to those atoms.", "The remaining notes are on the crystal's structure and ground state.", "The gap in r²SCAN is typically 20 to 30% too narrow, by our tests."], "values": {"mean_charges_e": {"Ca": 1.67, "Zn": 1.46, "C": 2.37, "O": -1.31}, "mean_basin_volumes_Å3": {"Ca": 11.9, "Zn": 8.7, "C": 3.1, "O": 13.4}}, "structure": {"cell": {"a": 4.811, "c": 16.013}, "sites": [["Ca", "3a", 0, 0, 0], ["Zn", "3b", 0, 0, 0.5], ["C", "6c", 0, 0, 0.2423], ["O", "18f", 0.0278, 0.28, 0.2437]], "relaxed_in": "r²SCAN", "starting_structure": "a calculated one from the Materials Project"}, "ground_state": {"method": "r²SCAN", "program": "our DFT code", "energy_above_hull_meV_per_atom": 1, "magnetic_order": "none"}, "run_times": {"this_property": ["Our DFT code, r²SCAN single point with Bader charges (10 atoms, 432 k-points): 20 s on 4 vCPUs (Intel Xeon)."]}}